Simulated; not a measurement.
{"formula": "IrPt5Zn6", "space_group": "P2/m", "property": "orbital make-up of the electronic states", "method": {"name": "r²SCAN, with Löwdin's projections of the states", "program": "our DFT code", "known_error": "In our tests on 61 crystals, our DFT code and VASP agreed within 0.05 eV on a centre and 1 point on a share nine times in ten, but another choice of orbitals often changes a share by 10 to 60% of itself, and typically moves a centre by 0.1 eV, or by 0.3 for an early metal's d and 0.7 for a metal's p."}, "notes": ["Our DFT code projects the states on free atoms' orbitals, made orthogonal by Löwdin's method, and our own script averages over energy, so counts and shares are approximate.", "A shell's centre is the mean energy of the middle 80% of its filled states, over all its element's atoms, and its marks are the means around their 10% and 90% points. Its count includes its share of the bonds, so a formally empty shell has one too.", "In our tests against measurement (in arXiv:1505.05245 and arXiv:2007.11150), r²SCAN put the d states of Zn and Cd 1.6 to 3.2 eV too high.", "Energies are from the Fermi level, and states are counted down to −12 eV, or −17 for Zn 3d. A shell may have gaps between its marks, so its centre is a mean and needn't be a level. Weight in a distant band can pull a mark far out, and the centre too.", "Densities of states are of both spins, and are converged to about 5%, except beside narrow peaks and in dips. Those at the Fermi level are averaged over about 0.1 eV, so beside a steep edge they take in its tail.", "These states are calculated without spin–orbit coupling, which would split Ir 5d and Pt 5d."], "caution": "Some of these results are doubtful; see the notes after them.", "values": {"filled_shells": {"Ir 5d": {"electrons_per_atom": 8.5, "centre_eV": -2.24, "lower_mark_eV": -5.5, "upper_mark_eV": -0.7}, "Pt 5d": {"electrons_per_atom": 9.3, "centre_eV": -3.31, "lower_mark_eV": -6.1, "upper_mark_eV": -1.4}, "Zn 3d": {"electrons_per_atom": 10.0, "centre_eV": -7.26, "lower_mark_eV": -7.8, "upper_mark_eV": -6.1}}, "states_at_the_fermi_level_per_eV_per_atom": 0.25, "mean_states_per_eV_per_atom_in_ranges_from_the_fermi_level": {"−1.5 to 0 eV": 0.6, "−0.3 to 0 eV": 0.27, "0 to 0.3 eV": 0.23, "0 to 1.5 eV": 0.22}, "shares_at_the_fermi_level_percent": {"Pt 5d": 33, "Ir 5d": 17, "Zn 3d": 2, "the rest": 48}, "states_at_the_fermi_level_per_eV_per_atom_of_its_element": {"Ir 5d": 0.5, "Pt 5d": 0.2, "Zn 3d": 0.011}}, "structure": {"cell": {"a": 4.455, "b": 5.745, "c": 6.677, "beta": 99.46}, "sites": [["Ir", "1a", 0, 0, 0], ["Pt", "1b", 0, 0.5, 0], ["Pt", "2m", 0.3321, 0, 0.6659], ["Pt", "2n", 0.3301, 0.5, 0.6633], ["Zn", "2j", 0.5, 0.2473, 0], ["Zn", "4o", 0.1669, 0.2472, 0.3296]], "relaxed_in": "r²SCAN", "starting_structure": "a calculated one from the Alexandria database"}, "ground_state": {"method": "r²SCAN", "program": "our DFT code", "energy_above_hull_meV_per_atom": 15, "magnetic_order": "none"}, "notes_on_the_results": {"notes": ["Within 1.5 eV of the Fermi level the density of states, per eV and atom and averaged over about 0.1 eV, is highest (1.04) at −1.30 eV. Within 1.5 eV of the Fermi level it is lowest (0.18) at +0.70 eV.", "The rest of the states lies in shells that aren't named, such as most elements' outer s, or in no orbital, as between the atoms. At the Fermi level it is so large that the named shells are a poor description. Most metals' empty p shells aren't projected on, so their neighbours' counts and shares take in part of that weight."]}, "run_times": {"this_property": ["Our DFT code, r²SCAN single point with density of states (12 atoms, 288 k-points, 1,800-point k-mesh for the density of states): 57 s on 16 vCPUs (AMD EPYC)."]}}